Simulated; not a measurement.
{"material": "amorphous Mg₀.₇Hf₀.₃O₁.₃ on monolayer MoS₂", "family": "amorphous insulators on monolayer channels", "design": {"channel": "MoS2", "host": "Mg", "guest": "Hf", "share": 0.3, "nitrogen": 0}, "what": "one cell of amorphous Mg₀.₇Hf₀.₃O₁.₃", "formula": "Hf15Mg35O65", "method": "Quenched from the melt with the learned potential PET-MAD, which also gave the vibrations, and relaxed with its cell in r²SCAN (our DFT code). The gap with vibrations is from one snapshot, so its difference from the gap at rest is noisy. A gap is at Γ. It passes over one filled level for every 20 anions, and up to as many empty ones that are spread over fewer than ten atoms. The optical permittivity is from r²SCAN in VASP.", "check_against_measurements": {"summary": "This method failed its check, against 20 barriers for holes by photoemission on MoS₂ and WS₂ of one or more layers. A change of insulator was 1.31 eV off (root mean square), where 0.5 was allowed and predicting no change gives 1.28. The values were 1.0 eV off, and the worst, one each of TiO₂ and ZnO, 2.5 eV. Three changes of channel on silica were 0.95 eV off, against 0.57. Six conduction edges by internal photoemission were from 0.4 eV too low to 1.4 eV too high. These figures are from before hydrogen was tethered to the anions in the melt. The channel's gap, which the barrier for electrons subtracts, is unchecked, as are the density, the permittivity and the bonds.", "properties": {}}, "caveats": ["By our own rule, a cell is partly crystallised if its cations' strongest Bragg peak is over half a perfect crystal's. Glassy ones have 0.15 to 0.4 of it, and some lie between.", "The hybrid's gaps of these glasses can miss those of real films by about 2 eV either way. Silica's is 9.9 eV against a measured 8.9 (Afanas'ev and Stesmans, 2000)."], "quench_ps": 14.4, "partly_crystallised": false, "density_g_cm3": 5.465, "optical_permittivity_zz": 3.286, "gap_ev": {"r2scan": 4.08, "hse06": 5.06, "dielectric_dependent_pbe0": 6.305, "dielectric_dependent_pbe0_with_vibrations": 6.169}, "cations": {"Hf": {"anions_around": 5.933, "median_bond_angstrom": 2.081}, "Mg": {"anions_around": 4.714, "median_bond_angstrom": 2.03}}, "largest_force_left_ev_angstrom": 0.014, "structure_from_learned_potential": {"lattice_angstrom": [[11.157, 0.0, 0.0], [0.0, 11.157, 0.0], [0.0, 0.0, 11.157]], "sites_fractional": [["O", 0.2309, 0.8495, 0.0434], ["O", 0.8327, 0.7879, 0.7929], ["O", 0.4916, 0.8762, 0.5305], ["O", 0.0717, 0.7, 0.1534], ["Hf", 0.2178, 0.773, 0.2396], ["O", 0.2261, 0.5294, 0.572], ["O", 0.981, 0.8718, 0.5959], ["Mg", 0.4901, 0.9534, 0.3736], ["Mg", 0.778, 0.3668, 0.8921], ["Hf", 0.9357, 0.8326, 0.2076], ["O", 0.6908, 0.658, 0.9488], ["Hf", 0.7389, 0.5802, 0.0998], ["Mg", 0.3824, 0.9239, 0.9799], ["Mg", 0.4757, 0.2329, 0.4255], ["Hf", 0.2523, 0.1085, 0.526], ["O", 0.3152, 0.6455, 0.1503], ["Hf", 0.2116, 0.6641, 0.9873], ["Mg", 0.8081, 0.8018, 0.9664], ["Mg", 0.2926, 0.5954, 0.7253], ["Mg", 0.9886, 0.1089, 0.2746], ["O", 0.8581, 0.0006, 0.2212], ["O", 0.5721, 0.8148, 0.7655], ["O", 0.571, 0.5612, 0.7386], ["O", 0.5024, 0.813, 0.0386], ["Mg", 0.4722, 0.7236, 0.1829], ["Mg", 0.5226, 0.7041, 0.9001], ["O", 0.6417, 0.1318, 0.4551], ["O", 0.7737, 0.4767, 0.5028], ["O", 0.7149, 0.7299, 0.5544], ["O", 0.3435, 0.9697, 0.8201], ["O", 0.848, 0.4994, 0.8062], ["Hf", 0.538, 0.7194, 0.6121], ["O", 0.4178, 0.3792, 0.0859], ["Mg", 0.474, 0.9706, 0.6926], ["Mg", 0.4146, 0.1988, 0.1213], ["O", 0.3803, 0.8296, 0.3029], ["Mg", 0.1042, 0.5602, 0.4485], ["Mg", 0.157, 0.3085, 0.3433], ["O", 0.9189, 0.282, 0.9746], ["O", 0.9483, 0.8905, 0.029], ["O", 0.9602, 0.566, 0.3408], ["O", 0.7432, 0.4345, 0.2511], ["O", 0.2141, 0.9317, 0.5472], ["O", 0.8455, 0.27, 0.6099], ["Hf", 0.513, 0.3842, 0.7411], ["Mg", 0.3083, 0.3722, 0.9273], ["O", 0.0304, 0.3354, 0.2048], ["Mg", 0.0744, 0.8583, 0.4531], ["O", 0.5576, 0.2177, 0.2356], ["O", 0.2095, 0.4786, 0.3173], ["Mg", 0.7151, 0.9272, 0.7821], ["Mg", 0.8787, 0.3384, 0.444], ["Mg", 0.0026, 0.5007, 0.9017], ["Mg", 0.5999, 0.95, 0.0798], ["O", 0.9435, 0.0861, 0.8503], ["Mg", 0.2944, 0.4706, 0.1679], ["O", 0.2843, 0.297, 0.4917], ["O", 0.8094, 0.0203, 0.6391], ["O", 0.3462, 0.7437, 0.6557], ["O", 0.6138, 0.9636, 0.2535], ["Hf", 0.8535, 0.6317, 0.4626], ["Hf", 0.566, 0.3998, 0.1912], ["O", 0.1764, 0.4824, 0.027], ["Hf", 0.1758, 0.3686, 0.6272], ["O", 0.1077, 0.9192, 0.2761], ["O", 0.8967, 0.8083, 0.3881], ["O", 0.0962, 0.6502, 0.8496], ["O", 0.6641, 0.2858, 0.7919], ["O", 0.3272, 0.4212, 0.749], ["O", 0.1215, 0.1578, 0.6653], ["O", 0.4782, 0.5936, 0.4984], ["Mg", 0.2441, 0.8735, 0.7181], ["O", 0.4789, 0.0686, 0.0246], ["Mg", 0.9129, 0.4378, 0.6558], ["Mg", 0.3177, 0.1449, 0.811], ["Mg", 0.2292, 0.0647, 0.2715], ["Mg", 0.1278, 0.2471, 0.0804], ["O", 0.7961, 0.7447, 0.1463], ["O", 0.6875, 0.4051, 0.0374], ["Hf", 0.6975, 0.1779, 0.628], ["Mg", 0.1021, 0.9487, 0.9711], ["O", 0.4835, 0.4035, 0.3541], ["Hf", 0.9946, 0.0224, 0.6922], ["O", 0.0579, 0.3918, 0.7629], ["Hf", 0.7031, 0.115, 0.2798], ["O", 0.3535, 0.6417, 0.8901], ["O", 0.9683, 0.6178, 0.5925], ["O", 0.5741, 0.5844, 0.1809], ["Hf", 0.8769, 0.0695, 0.0219], ["Mg", 0.045, 0.5216, 0.1927], ["O", 0.7561, 0.1769, 0.1064], ["Mg", 0.8152, 0.8778, 0.5361], ["O", 0.6095, 0.0649, 0.7469], ["O", 0.1797, 0.7228, 0.4078], ["Mg", 0.9921, 0.7454, 0.7322], ["O", 0.3698, 0.0822, 0.3854], ["O", 0.1169, 0.1356, 0.3899], ["Mg", 0.3466, 0.4828, 0.4405], ["O", 0.0915, 0.9068, 0.7954], ["Mg", 0.6014, 0.4663, 0.4744], ["O", 0.8546, 0.2229, 0.3154], ["O", 0.5565, 0.3218, 0.58], ["O", 0.3805, 0.121, 0.6437], ["Mg", 0.3251, 0.7966, 0.487], ["Mg", 0.0402, 0.2385, 0.8441], ["Hf", 0.8564, 0.3332, 0.1481], ["O", 0.9076, 0.5066, 0.0733], ["O", 0.7306, 0.9674, 0.9614], ["O", 0.4429, 0.2657, 0.8636], ["Mg", 0.741, 0.6334, 0.7807], ["O", 0.0461, 0.0926, 0.0949], ["O", 0.1997, 0.2268, 0.9191], ["O", 0.0436, 0.3841, 0.5038], ["O", 0.2575, 0.2177, 0.1941], ["Mg", 0.574, 0.1537, 0.8947]]}, "structure_after_r2scan": {"lattice_angstrom": [[11.156, 0.087, 0.095], [0.087, 11.258, 0.043], [0.095, 0.043, 11.053]], "sites_fractional": [["O", 0.2314, 0.8509, 0.043], ["O", 0.8327, 0.7892, 0.7924], ["O", 0.4902, 0.8737, 0.5291], ["O", 0.0737, 0.7013, 0.1529], ["Hf", 0.218, 0.7775, 0.2366], ["O", 0.2269, 0.5312, 0.569], ["O", 0.9835, 0.8717, 0.6004], ["Mg", 0.487, 0.9525, 0.3719], ["Mg", 0.7799, 0.3694, 0.8895], ["Hf", 0.9331, 0.8263, 0.2114], ["O", 0.6923, 0.6588, 0.951], ["Hf", 0.7373, 0.5808, 0.104], ["Mg", 0.3831, 0.9235, 0.9766], ["Mg", 0.4667, 0.2317, 0.4484], ["Hf", 0.2464, 0.1059, 0.5251], ["O", 0.3144, 0.6466, 0.1502], ["Hf", 0.2077, 0.6657, 0.9869], ["Mg", 0.8087, 0.7974, 0.9684], ["Mg", 0.2809, 0.5972, 0.7296], ["Mg", 0.9895, 0.0992, 0.2747], ["O", 0.8566, 0.9965, 0.2213], ["O", 0.57, 0.8144, 0.7654], ["O", 0.57, 0.5633, 0.7445], ["O", 0.5014, 0.8122, 0.0397], ["Mg", 0.4705, 0.7204, 0.1832], ["Mg", 0.5225, 0.7021, 0.9012], ["O", 0.6408, 0.1401, 0.4567], ["O", 0.7772, 0.4751, 0.505], ["O", 0.715, 0.7279, 0.56], ["O", 0.3429, 0.9718, 0.816], ["O", 0.8485, 0.5023, 0.8036], ["Hf", 0.5345, 0.7171, 0.6134], ["O", 0.4182, 0.3805, 0.0846], ["Mg", 0.4745, 0.9727, 0.6875], ["Mg", 0.4154, 0.1997, 0.1193], ["O", 0.3791, 0.8309, 0.301], ["Mg", 0.1037, 0.5623, 0.4454], ["Mg", 0.1572, 0.3091, 0.3409], ["O", 0.9342, 0.3089, 0.9686], ["O", 0.9498, 0.8839, 0.0301], ["O", 0.96, 0.5727, 0.3373], ["O", 0.7422, 0.4287, 0.2544], ["O", 0.2152, 0.9306, 0.5462], ["O", 0.8479, 0.2674, 0.6113], ["Hf", 0.5148, 0.3885, 0.7463], ["Mg", 0.3053, 0.3711, 0.9268], ["O", 0.0316, 0.3391, 0.2062], ["Mg", 0.074, 0.8588, 0.4538], ["O", 0.5635, 0.217, 0.2208], ["O", 0.2116, 0.4776, 0.3163], ["Mg", 0.7099, 0.925, 0.7853], ["Mg", 0.882, 0.3339, 0.4432], ["Mg", 0.0007, 0.4895, 0.9049], ["Mg", 0.5954, 0.9467, 0.0837], ["O", 0.9369, 0.0922, 0.8542], ["Mg", 0.2952, 0.4747, 0.1647], ["O", 0.2836, 0.2939, 0.4897], ["O", 0.8089, 0.0205, 0.6408], ["O", 0.3433, 0.7403, 0.6556], ["O", 0.6157, 0.9682, 0.2559], ["Hf", 0.8518, 0.6307, 0.464], ["Hf", 0.5656, 0.397, 0.1896], ["O", 0.1759, 0.4855, 0.0276], ["Hf", 0.1792, 0.3729, 0.6234], ["O", 0.1039, 0.9218, 0.2761], ["O", 0.8957, 0.8089, 0.3933], ["O", 0.1041, 0.6462, 0.8406], ["O", 0.6658, 0.2851, 0.795], ["O", 0.3285, 0.4237, 0.7484], ["O", 0.1177, 0.1522, 0.6671], ["O", 0.483, 0.5926, 0.4951], ["Mg", 0.2437, 0.8731, 0.7199], ["O", 0.4768, 0.0661, 0.0236], ["Mg", 0.9151, 0.4386, 0.6526], ["Mg", 0.3216, 0.1463, 0.8079], ["Mg", 0.232, 0.0655, 0.2689], ["Mg", 0.1233, 0.2464, 0.0766], ["O", 0.7932, 0.7436, 0.1516], ["O", 0.6898, 0.4086, 0.0373], ["Hf", 0.699, 0.1794, 0.6307], ["Mg", 0.1033, 0.9507, 0.9747], ["O", 0.4853, 0.3946, 0.3572], ["Hf", 0.9919, 0.0214, 0.6974], ["O", 0.0601, 0.3925, 0.7583], ["Hf", 0.7024, 0.1181, 0.2802], ["O", 0.3529, 0.6444, 0.8919], ["O", 0.9686, 0.6181, 0.5905], ["O", 0.5722, 0.5816, 0.1877], ["Hf", 0.8735, 0.0565, 0.0256], ["Mg", 0.0461, 0.5228, 0.1907], ["O", 0.7667, 0.1804, 0.101], ["Mg", 0.8166, 0.8735, 0.5452], ["O", 0.6069, 0.065, 0.7481], ["O", 0.1789, 0.7239, 0.4061], ["Mg", 0.9927, 0.7421, 0.7314], ["O", 0.3684, 0.0821, 0.3829], ["O", 0.1168, 0.1362, 0.3887], ["Mg", 0.35, 0.4856, 0.4368], ["O", 0.0907, 0.9088, 0.8004], ["Mg", 0.6054, 0.4621, 0.4694], ["O", 0.8572, 0.218, 0.3146], ["O", 0.5571, 0.3259, 0.5857], ["O", 0.3829, 0.1244, 0.6344], ["Mg", 0.3242, 0.7947, 0.4852], ["Mg", 0.0412, 0.2387, 0.8383], ["Hf", 0.8609, 0.335, 0.1462], ["O", 0.9069, 0.5137, 0.078], ["O", 0.7287, 0.9617, 0.9651], ["O", 0.4428, 0.2652, 0.8647], ["Mg", 0.7416, 0.6362, 0.7788], ["O", 0.043, 0.0925, 0.0908], ["O", 0.1996, 0.2291, 0.9143], ["O", 0.0445, 0.386, 0.5016], ["O", 0.2551, 0.215, 0.1875], ["Mg", 0.5746, 0.1541, 0.8965]]}, "run_times": ["r²SCAN and HSE06 on the channel in our DFT code, 2 runs (3 to 12 atoms): 8 to 30 s each on 16 vCPUs (AMD EPYC, Intel Xeon).", "melt, quench and vibrations of the glass with PET-MAD, 6 runs (115 atoms): 2,476 to 5,601 s each on 4 vCPUs (AMD EPYC).", "r²SCAN relaxation of the glass in our DFT code, 6 runs (115 atoms): 113 to 581 s each on 16 vCPUs (AMD EPYC, Intel Xeon).", "levels of the glass in our DFT code, once with HSE06 and twice with dielectric-dependent PBE0, 6 runs (115 atoms): 352 to 670 s each on 16 vCPUs (AMD EPYC, Intel Xeon).", "melt and quench of the film with PET-MAD, 16 runs (141 atoms): 2,370 to 2,700 s each on 4 vCPUs (AMD EPYC).", "relaxation of the sheet on the film with PET-MAD and D3, 16 runs (177 atoms): 572 to 743 s each on 4 vCPUs (AMD EPYC).", "r²SCAN+rVV10 relaxation of the stack in our DFT code, 16 runs (177 atoms): 87 to 175 s each on 16 vCPUs (AMD EPYC, Intel Xeon)."]}